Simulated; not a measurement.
{"material": "HfO2 with Al on 12.5% of the cation sites and compensating vacancies on 3.12% of the O sites, with the dopants in quasi-random arrangement 3, stress-free", "wanted": "its permittivity, stiffness and piezoelectric constants", "series": ["HfO2 with 4 Al on cation sites and 2 anion vacancies, in a cell of 32 formula units, stress-free: the dopants' arrangement changes", "HfO2 with 2n Al on cation sites and n anion vacancies, in a cell of 32 formula units, with the dopants in quasi-random arrangement 3, stress-free: the number n changes", "HfO2 with 4 X on cation sites and 2 anion vacancies, in a cell of 32 formula units, with the dopants in quasi-random arrangement 3, stress-free: the element X changes"], "method": "Plane-wave PAW DFT in our DFT code, at 0 K, in a neutral periodic cell of 32 formula units, Hf28Al4O62, with a smooth cutoff centred at 570 eV (510 in HSE06). Structures were searched with the learned potential PET-MAD, and relaxed on the forces of r²SCAN+rVV10. The cations are in one fixed quasi-random arrangement. Vacancies and guest anions are on the lowest sites that a search of each stress-free phase found. The search for the tetragonal phase leans against forms in which Hf and Zr lose their eighth bond, so such a form can lie lower. The cell's edges are relaxed and its angles held, but for the monoclinic one. Values in r²SCAN, PBEsol, LDA and HSE06 are each relaxed again in that functional, on its own lattice. Gaps are between the last filled and the first empty level on four k-points that include Γ, after a search for lower electronic states. Optical permittivities and Born charges are by perturbation theory, on k-points that our DFT code refines. The ions' harmonic response, the stiffness and the Berry phases are by finite differences on the k-point (¼, ¼, ¼), and in HSE06 on those four points.", "definitions": "Permittivities are relative and at fixed strain, stiffnesses are at fixed field, and piezoelectric constants are the proper ones. All are those of one domain, with no part from moving walls, hopping defects or a change of phase. Axes 1, 2 and 3 are x, y and z, which lie along or near each cell's a, b and c. In the polar phase a is the long axis, and c points along the polarisation as counted from the fluorite structure. The tetragonal phase has a cell like the fluorite's, and its fourfold axis is that of its largest shift, which is usually a. d33f is along c, with the plane across it clamped. A mean is a third of the trace. The effective polar frequency is that at which one vibration with all the Born charges' strength would give the ions' part of the permittivity. The shifts are means along axis 3, for a field or a strain along it, and linearity is tested only there. Coordinations are Hoppe's effective ones.", "known_errors": ["Mean errors of r²SCAN+rVV10 against measurements at room temperature, with marks that were set beforehand: monoclinic and polar fluorites' static permittivity, 17% on 4 values (mark 25%); bulk yttria-stabilised zirconia's static permittivity, 21% on 4 values (mark 20%) and 44% on 1 change with doping, which misses; doped tetragonal and cubic films' static permittivity, 41% on 6 values (mark 25%), which misses; yttria-stabilised zirconia's optical permittivity, 9% on 1 value (mark 10%).", "For HfO2 and its alloys alone, the sizes were off by these amounts: static permittivity −31 to +145% (8 values).", "For ZrO2 and its alloys alone, the sizes were off by these amounts: static permittivity −11 to +27% (6 values); optical permittivity +9% (1 value).", "Laboratories differ by up to about half on these permittivities. Stiffnesses, piezoelectric constants, strained films and uncompensated vacancies weren't checked against measurements.", "Against denser k-meshes, in one or two doped cells, the semilocal permittivities, stiffnesses and e33 moved by 0.2% at most, and the shears' e by under 2%, but the one k-point splits tetragonal HfO2's two equal principal values by up to 6%.", "In 16 polar cells VASP, along our DFT code's patterns of shifts, differed on average by 2.9% in the ions' part of ε33, 3.7% in e33 and 0.6% in C33.", "In 3 doped hafnias, the standard deviation between two or three quasi-random arrangements was 0 to 2% in the monoclinic phase's mean static permittivity, 1 to 5% in the polar one's, 18 to 39% in the tetragonal one's and 7 to 43% in e33.", "In 5 doped zirconias, the standard deviation between two or three quasi-random arrangements was 0 to 1% in the monoclinic phase's mean static permittivity, 1 to 10% in the polar one's, 2 to 7% in the tetragonal one's and 3 to 32% in e33."], "doubts": ["Some of these results are doubtful; see the notes after them."], "phases": {"polar orthorhombic (Pca2₁)": {"mean_static_permittivity": {"r²SCAN+rVV10": 25.9, "r²SCAN": 26.1, "PBEsol": 28.5, "LDA": 28.2, "HSE06": 24.8}, "static_permittivity_11_22_33": {"r²SCAN+rVV10": [18.8, 26.4, 32.4], "r²SCAN": [19.1, 26.0, 33.2], "PBEsol": [20.3, 29.7, 35.4], "LDA": [19.0, 26.6, 38.9], "HSE06": [18.6, 24.2, 31.6]}, "mean_optical_permittivity": {"r²SCAN+rVV10": 4.49, "r²SCAN": 4.44, "PBEsol": 4.86, "LDA": 4.89, "HSE06": 4.18}, "e33_C_per_m2": {"r²SCAN+rVV10": -2.02, "r²SCAN": -2.04, "PBEsol": -2.1, "LDA": -2.92, "HSE06": -2.03}, "e31_C_per_m2": {"r²SCAN+rVV10": -2.29, "r²SCAN": -1.83, "PBEsol": -2.22, "LDA": -2.65, "HSE06": -1.66}, "e32_C_per_m2": {"r²SCAN+rVV10": -2.05, "r²SCAN": -1.92, "PBEsol": -2.17, "LDA": -2.71, "HSE06": -1.86}, "e15_C_per_m2": {"r²SCAN+rVV10": -0.24, "r²SCAN": -0.08, "PBEsol": -0.22, "LDA": -0.15, "HSE06": -0.02}, "e24_C_per_m2": {"r²SCAN+rVV10": 1.09, "r²SCAN": 0.93, "PBEsol": 1.25, "LDA": 1.0, "HSE06": 0.74}, "d33_pm_per_V": {"r²SCAN+rVV10": -3.6, "r²SCAN": -4.5, "PBEsol": -3.9, "LDA": -5.8, "HSE06": -5.1}, "d31_pm_per_V": {"r²SCAN+rVV10": -7.2, "r²SCAN": -7.2, "PBEsol": -7.3, "LDA": -6.7, "HSE06": -6.9}, "d32_pm_per_V": {"r²SCAN+rVV10": -3.0, "r²SCAN": -3.1, "PBEsol": -4.0, "LDA": -4.0, "HSE06": -2.5}, "d15_pm_per_V": {"r²SCAN+rVV10": -7.9, "r²SCAN": -3.2, "PBEsol": -9.4, "LDA": -3.6, "HSE06": -0.3}, "d24_pm_per_V": {"r²SCAN+rVV10": 15.2, "r²SCAN": 13.9, "PBEsol": 21.3, "LDA": 13.8, "HSE06": 9.3}, "d33f_pm_per_V": {"r²SCAN+rVV10": -5.49, "r²SCAN": -5.99, "PBEsol": -6.07, "LDA": -8.04, "HSE06": -6.24}, "C11_C22_C33_GPa": {"r²SCAN+rVV10": [285, 362, 375], "r²SCAN": [233, 347, 335], "PBEsol": [271, 341, 353], "LDA": [298, 358, 367], "HSE06": [228, 347, 336]}, "C23_C13_C12_GPa": {"r²SCAN+rVV10": [119, 67, 105], "r²SCAN": [117, 44, 95], "PBEsol": [113, 65, 100], "LDA": [110, 69, 106], "HSE06": [112, 45, 92]}, "C44_C55_C66_GPa": {"r²SCAN+rVV10": [71, 35, 91], "r²SCAN": [73, 22, 78], "PBEsol": [64, 28, 83], "LDA": [67, 41, 93], "HSE06": [74, 23, 76]}, "Hill_bulk_and_shear_moduli_GPa": {"r²SCAN+rVV10": [172, 77], "r²SCAN": [150, 64], "PBEsol": [162, 68], "LDA": [172, 81], "HSE06": [147, 65]}, "gap_eV": {"r²SCAN+rVV10": 4.72, "r²SCAN": 4.79, "PBEsol": 4.16, "LDA": 4.12, "HSE06": 5.89}, "lattice_constants_A": {"r²SCAN+rVV10": [5.22, 4.98, 5.049], "r²SCAN": [5.265, 4.993, 5.071], "PBEsol": [5.218, 4.983, 5.049], "LDA": [5.161, 4.942, 5.004], "HSE06": [5.27, 4.995, 5.077]}, "what_explains_them_in_r²SCAN+rVV10": {"volume_per_cation_site_A3": 32.82, "density_g_per_cm3": 9.642, "by_element": {"Al": {"coordination": 5.0, "bond_A": 1.883, "bader_charge_e": 2.59, "mean_born_charge_e": 3.21, "shift_against_O_pm_per_MV_per_cm": 1.2, "shift_against_O_pm_per_percent_of_strain": -1.4}, "Hf": {"coordination": 6.4, "bond_A": 2.114, "bader_charge_e": 2.73, "mean_born_charge_e": 5.12, "shift_against_O_pm_per_MV_per_cm": 1.27, "shift_against_O_pm_per_percent_of_strain": -1.27}, "O": {"coordination": 3.1, "bond_A": 2.077, "bader_charge_e": -1.4, "mean_born_charge_e": -2.52}}, "largest_shear_stress_that_the_held_shape_leaves_GPa": 2.8, "anions'_mean_polar_shift_A": 0.175, "vacancies'_and_guest_anions'_sites": [{"what": "anion vacancy", "bonded_sites": ["Al", "Al", "Hf"], "nearest_dopant_A": 2.0, "nearest_vacancy_A": 3.0}, {"what": "anion vacancy", "bonded_sites": ["Al", "Hf", "Hf"], "nearest_dopant_A": 2.0, "nearest_vacancy_A": 3.0}], "effective_polar_frequency_per_cm": 266, "ions'_part_of_the_permittivity_33": {"linear": 27.9, "between fields of ±1 MV/cm": 28.5}, "with_the_ions_clamped": {"e33_C_per_m2": 0.4, "C33_GPa": 461}, "ions'_part_of_e33_C_per_m2": {"linear": -2.42, "between strains of ±0.5%": -2.47}}}, "tetragonal (P4₂/nmc)": {"mean_static_permittivity": {"r²SCAN+rVV10": 25.6, "r²SCAN": 26.4, "PBEsol": 27.5, "LDA": 25.6, "HSE06": 25.1}, "static_permittivity's_principal_values": {"r²SCAN+rVV10": [18.8, 28.4, 29.5], "r²SCAN": [19.3, 29.7, 30.3], "PBEsol": [20.0, 30.6, 31.9], "LDA": [19.0, 27.3, 30.4], "HSE06": [19.0, 27.9, 28.4]}, "mean_optical_permittivity": {"r²SCAN+rVV10": 4.49, "r²SCAN": 4.46, "PBEsol": 4.86, "LDA": 4.88, "HSE06": 4.21}, "Hill_bulk_and_shear_moduli_GPa": {"r²SCAN+rVV10": [203, 82]}, "gap_eV": {"r²SCAN+rVV10": 4.75, "r²SCAN": 4.79, "PBEsol": 4.2, "LDA": 4.15, "HSE06": 5.97}, "lattice_constants_A": {"r²SCAN+rVV10": [5.159, 5.025, 5.046], "r²SCAN": [5.18, 5.036, 5.059], "PBEsol": [5.155, 5.025, 5.047], "LDA": [5.1, 4.984, 5.005], "HSE06": [5.176, 5.037, 5.062]}, "share_of_Hf_and_Zr_with_eight_bonds_of_those_that_vacancies_allow": {"r²SCAN+rVV10": 0.48, "r²SCAN": 0.48, "PBEsol": 0.48, "LDA": 0.52, "HSE06": 0.48}, "what_explains_them_in_r²SCAN+rVV10": {"volume_per_cation_site_A3": 32.69, "density_g_per_cm3": 9.678, "by_element": {"Al": {"coordination": 4.6, "bond_A": 1.837, "bader_charge_e": 2.58, "mean_born_charge_e": 3.12, "shift_against_O_pm_per_MV_per_cm": 0.72}, "Hf": {"coordination": 6.6, "bond_A": 2.127, "bader_charge_e": 2.73, "mean_born_charge_e": 5.12, "shift_against_O_pm_per_MV_per_cm": 1.09}, "O": {"coordination": 3.1, "bond_A": 2.08, "bader_charge_e": -1.4, "mean_born_charge_e": -2.51}}, "largest_shear_stress_that_the_held_shape_leaves_GPa": 1.2, "anions'_mean_tetragonal_shift_along_a_b_c_A": [0.3, 0.01, 0.08], "vacancies'_and_guest_anions'_sites": [{"what": "anion vacancy", "bonded_sites": ["Al", "Al", "Hf", "Hf"], "nearest_dopant_A": 2.1, "nearest_vacancy_A": 6.3}, {"what": "anion vacancy", "bonded_sites": ["Al", "Hf", "Hf", "Hf"], "nearest_dopant_A": 2.1, "nearest_vacancy_A": 6.3}], "effective_polar_frequency_per_cm": 267, "ions'_part_of_the_permittivity_33": {"linear": 24.9, "between fields of ±1 MV/cm": 25.0}}}, "monoclinic (P2₁/c)": {"mean_static_permittivity": {"r²SCAN+rVV10": 16.9, "r²SCAN": 17.2, "PBEsol": 17.9, "LDA": 17.2, "HSE06": 16.7}, "static_permittivity's_principal_values": {"r²SCAN+rVV10": [14.4, 17.7, 18.7], "r²SCAN": [14.7, 18.0, 19.0], "PBEsol": [15.1, 18.7, 19.8], "LDA": [14.5, 18.0, 19.0], "HSE06": [14.4, 17.4, 18.3]}, "mean_optical_permittivity": {"r²SCAN+rVV10": 4.39, "r²SCAN": 4.36, "PBEsol": 4.74, "LDA": 4.77, "HSE06": 4.11}, "Hill_bulk_and_shear_moduli_GPa": {"r²SCAN+rVV10": [204, 92]}, "gap_eV": {"r²SCAN+rVV10": 4.2, "r²SCAN": 4.27, "PBEsol": 3.73, "LDA": 3.66, "HSE06": 5.42}, "lattice_constants_A": {"r²SCAN+rVV10": [5.248, 5.086, 5.101], "r²SCAN": [5.264, 5.101, 5.111], "PBEsol": [5.245, 5.086, 5.107], "LDA": [5.191, 5.039, 5.07], "HSE06": [5.266, 5.11, 5.11]}, "what_explains_them_in_r²SCAN+rVV10": {"angles_deg": [90.0, 90.0, 99.6], "volume_per_cation_site_A3": 33.56, "density_g_per_cm3": 9.427, "by_element": {"Al": {"coordination": 5.1, "bond_A": 1.905, "bader_charge_e": 2.59, "mean_born_charge_e": 3.27, "shift_against_O_pm_per_MV_per_cm": 0.65}, "Hf": {"coordination": 6.5, "bond_A": 2.114, "bader_charge_e": 2.72, "mean_born_charge_e": 5.04, "shift_against_O_pm_per_MV_per_cm": 0.51}, "O": {"coordination": 3.2, "bond_A": 2.084, "bader_charge_e": -1.39, "mean_born_charge_e": -2.49}}, "largest_shear_stress_that_the_held_shape_leaves_GPa": 0.6, "vacancies'_and_guest_anions'_sites": [{"what": "anion vacancy", "bonded_sites": ["Al", "Al", "Hf"], "nearest_dopant_A": 2.0, "nearest_vacancy_A": 2.8}, {"what": "anion vacancy", "bonded_sites": ["Al", "Hf", "Hf"], "nearest_dopant_A": 2.0, "nearest_vacancy_A": 2.8}], "effective_polar_frequency_per_cm": 344, "ions'_part_of_the_permittivity_33": {"linear": 13.3, "between fields of ±1 MV/cm": 13.3}}}}, "changes": {"from": "HfO2 with Al on 12.5% of the cation sites and compensating vacancies on 3.12% of the O sites, stress-free", "the polar phase's mean static permittivity": {"r²SCAN+rVV10": 2.6, "r²SCAN": 2.1, "PBEsol": 3.9, "LDA": 5.6, "HSE06": 1.4, "methods_agree_on_the_sign": "yes"}, "the polar phase's e33, in C/m²": {"r²SCAN+rVV10": 0.42, "r²SCAN": 0.39, "PBEsol": 0.26, "LDA": -0.83, "HSE06": 0.32, "methods_agree_on_the_sign": "no"}, "the polar phase's d33 with its plane clamped, in pm/V": {"r²SCAN+rVV10": 1.56, "r²SCAN": 1.34, "PBEsol": 1.1, "LDA": -2.21, "HSE06": 0.71, "methods_agree_on_the_sign": "no"}, "the tetragonal phase's mean static permittivity": {"r²SCAN+rVV10": -6.5, "r²SCAN": -3.2, "PBEsol": -4.8, "LDA": -0.8, "HSE06": -2.7, "methods_agree_on_the_sign": "yes", "note": "In at least one method the other case's tetragonal cell is far from its pure phase."}, "the monoclinic phase's mean static permittivity": {"r²SCAN+rVV10": -0.3, "r²SCAN": -0.7, "PBEsol": -0.2, "LDA": 0.0, "HSE06": -0.6, "methods_agree_on_the_sign": "too close to tell"}}, "r²SCAN+rVV10_structure_of_the_polar_phase": {"cell_A": [[10.44, 0.0, 0.0], [0.0, 9.96, 0.0], [0.0, 0.0, 10.099]], "fractional_positions": {"Al": "0.9768 0.0191 0.9693; 0.6829 0.7861 0.4759; 0.7857 0.4543 0.7648; 0.2848 0.9945 0.2349", "Hf": "0.9669 0.9825 0.5154; 0.0117 0.7577 0.7705; 0.0205 0.7522 0.2482; 0.9832 0.4833 0.0033; 0.0132 0.4889 0.4850; 0.0215 0.2614 0.7390; 0.0144 0.2259 0.2337; 0.7632 0.9850 0.7549; 0.7601 0.9904 0.2578; 0.7529 0.7618 0.0198; 0.7670 0.4970 0.2643; 0.7378 0.2551 0.0129; 0.7380 0.2641 0.5054; 0.4933 0.9964 0.9958; 0.4727 0.0046 0.4987; 0.5020 0.7638 0.7360; 0.5055 0.7493 0.2381; 0.4900 0.4905 0.0047; 0.4912 0.5049 0.5080; 0.5239 0.2662 0.7549; 0.5164 0.2633 0.2603; 0.2616 0.9945 0.7609; 0.2363 0.7703 0.0123; 0.2232 0.7678 0.5056; 0.2691 0.4959 0.7480; 0.2658 0.4858 0.2514; 0.2378 0.2531 0.9975; 0.2304 0.2347 0.4742", "O": "0.8731 0.8743 0.9038; 0.8832 0.8549 0.6527; 0.8177 0.8758 0.4152; 0.8744 0.8429 0.1587; 0.8721 0.6050 0.8300; 0.9204 0.6031 0.3469; 0.8275 0.5890 0.0894; 0.8714 0.3451 0.8779; 0.9015 0.3987 0.6329; 0.8667 0.3595 0.3838; 0.8872 0.3540 0.1311; 0.9356 0.0951 0.8134; 0.8137 0.1048 0.5926; 0.9246 0.0839 0.3337; 0.8363 0.0906 0.0790; 0.6263 0.8538 0.8661; 0.6249 0.9068 0.6149; 0.5822 0.8903 0.3664; 0.6392 0.8989 0.1184; 0.6003 0.6612 0.5834; 0.6730 0.6631 0.3318; 0.5820 0.6560 0.0712; 0.6308 0.4017 0.8843; 0.6638 0.3972 0.6453; 0.6158 0.3997 0.3875; 0.6366 0.3952 0.1368; 0.6765 0.1452 0.8450; 0.5618 0.1732 0.5734; 0.6775 0.1594 0.3333; 0.5725 0.1587 0.0859; 0.3667 0.8589 0.8770; 0.3772 0.8667 0.6244; 0.3320 0.8732 0.3741; 0.3952 0.8700 0.1246; 0.4478 0.5965 0.8301; 0.3340 0.6158 0.5903; 0.4238 0.5979 0.3365; 0.3321 0.6061 0.0926; 0.3692 0.3619 0.8801; 0.4083 0.3798 0.6378; 0.3652 0.3616 0.3837; 0.3864 0.3563 0.1300; 0.4357 0.0944 0.8224; 0.3135 0.0981 0.5847; 0.4187 0.1021 0.3254; 0.3237 0.0900 0.0699; 0.1121 0.9079 0.9007; 0.1284 0.8945 0.6440; 0.0741 0.8602 0.4047; 0.1599 0.8784 0.1648; 0.1828 0.6636 0.8346; 0.0606 0.6460 0.6028; 0.1667 0.6254 0.3569; 0.0734 0.6533 0.0736; 0.1118 0.4071 0.8607; 0.1601 0.3872 0.6074; 0.1127 0.3685 0.3550; 0.1376 0.3908 0.1135; 0.1859 0.1700 0.8166; 0.0609 0.1605 0.5624; 0.1797 0.1286 0.3063; 0.0705 0.1475 0.0548"}}, "notes_on_the_results": {"doubts": ["In r²SCAN and HSE06 the polar cell lies 31 to 33% of the way from the pure phase to the tetragonal phase, so its piezoelectric constants can be far from an undistorted one's.", "The polar phase's softest strain has a modulus of 30 GPa in r²SCAN+rVV10, 18 GPa in r²SCAN, 23 GPa in PBEsol, 38 GPa in LDA and 19 GPa in HSE06, so the constants d that involve it are uncertain.", "In every method the tetragonal cell has distorted with the cell's own period, and only 48 to 52% of the Hf and Zr that could have eight bonds keep them. That can halve its permittivity."]}, "run_times": ["one phase's search with PET-MAD, and its r²SCAN+rVV10 relaxations in our DFT code, 3 runs (94 atoms): 1,165 to 2,017 s each on 4 vCPUs (AMD EPYC).", "one phase's search with PET-MAD, and its r²SCAN+rVV10 relaxations in our DFT code, 3 runs (94 atoms): 1,634 to 9,377 s each on 8 vCPUs (AMD EPYC, Intel Xeon).", "r²SCAN+rVV10 relaxations and responses to fields and strains, for 3 phases, in our DFT code (94 atoms): 5,269 s on 16 vCPUs (Intel Xeon 6975P-C).", "the phases relaxed again in r²SCAN, in our DFT code, with steps from PET-MAD (94 atoms): 675 s on 8 vCPUs (Intel Xeon).", "r²SCAN relaxations and responses to fields and strains, for 3 phases, in our DFT code (94 atoms): 3,768 s on 16 vCPUs (Intel Xeon).", "the phases relaxed again in PBEsol, in our DFT code, with steps from PET-MAD (94 atoms): 314 s on 8 vCPUs (Intel Xeon).", "PBEsol relaxations and responses to fields and strains, for 3 phases, in our DFT code (94 atoms): 1,982 s on 16 vCPUs (Intel Xeon).", "the phases relaxed again in LDA, in our DFT code, with steps from PET-MAD (94 atoms): 404 s on 8 vCPUs (Intel Xeon).", "LDA relaxations and responses to fields and strains, for 3 phases, in our DFT code (94 atoms): 1,801 s on 16 vCPUs (Intel Xeon 6975P-C).", "HSE06 relaxations and responses to fields and strains, for 3 phases, in our DFT code (94 atoms): 494 s on one H100."]}